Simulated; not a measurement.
{"material": "amorphous Si₀.₈Ge₀.₂O₂ on GaN", "family": "amorphous insulators on GaN and silicon carbide", "design": {"channel": "GaN", "host": "Si", "guest": "Ge", "share": 0.2, "nitrogen": 0}, "what": "one periodic stack of amorphous Si₀.₈Ge₀.₂O₂ and GaN(0001), with two interfaces", "formula": "Ga120Ge8H18N120O89Si32", "method": "Quenched from the melt with the learned potential PET-MAD, and partly relaxed in r²SCAN with the channel's inner planes held. The barriers use this stack's line-up, HSE06 edges for the channel, and dielectric-dependent PBE0 edges for the vibrating glass. The channel is two mirrored halves, whose backs are capped with hydrogen and face each other across a gap.", "check_against_measurements": {"summary": "Barriers for holes were compared with 18 photoemission values from three groups, mostly of simple oxides on GaN. A change of insulator within one group's values was 0.63 eV off, against 1.03 eV for predicting no change, but among the metal oxides alone it was hardly better than predicting no change. Barriers for electrons failed the same check (1.6 eV off, no better than no change), and oxynitrides, the interface's own dipole and the other properties are unchecked.", "properties": {"barrier for holes": {"bar": "missed, with an error in a change of 0.63 eV, where 0.5 was allowed and predicting no change gives 1.03", "least_change_taken_as_resolved": "0.65 eV"}}, "failed": {"barrier for electrons": "an error in a change of 1.63 eV, against a bar of 0.50 and 1.60 for predicting no change"}}, "known_limit": "Against 12 measured cases on GaN and SiC, ten of this method's conduction edges were within about 0.8 eV, as often high as low. MgO's was about 3 eV too low, and that of an oxide of Al and Ti 1.5 eV too high. So a change in the barrier for electrons between insulators was no better than predicting none.", "caveats": ["By our own rule, a cell is partly crystallised if its cations' strongest Bragg peak is over half a perfect crystal's. Glassy ones have 0.15 to 0.4 of it, and some lie between.", "The hybrid's gaps of these glasses can miss those of real films by about 2 eV either way. Silica's is 9.9 eV against a measured 8.9 (Afanas'ev and Stesmans, 2000), and MgO's barriers on GaN are 2.3 eV for holes and 0.1 for electrons, against a measured 1.2 and 2.8 (Supardan and colleagues, 2019)."], "against_photoemission": "This very pair wasn't compared. In the check's SiO₂ on GaN, the barrier for holes is within 0.1 eV of the median of 2 series of measurements (whose values span 1.2 eV). This design may miss by another amount.", "quench_ps": 13.8, "partly_crystallised": false, "strongest_bragg_peak_of_the_cations": 0.264, "barriers_ev": {"electrons": 3.237, "holes": 2.5}, "r2scan_gap_at_one_k_point_ev": 2.284, "largest_force_left_ev_angstrom": 0.126, "structure_from_learned_potential": {"lattice_angstrom": [[9.567, 5.524, 0.0], [-9.567, 5.524, 0.0], [0.0, 0.0, 47.884]], "sites_fractional": [["Ga", 0.9927, 0.496, 0.5854], ["Ga", 0.1635, 0.8309, 0.5846], ["Ga", 0.0017, 0.9939, 0.5881], ["Ga", 0.1618, 0.3297, 0.5857], ["Ga", 0.3245, 0.6599, 0.585], ["Ga", 0.3332, 0.1722, 0.5876], ["Ga", 0.4976, 0.5021, 0.5862], ["Ga", 0.6699, 0.8298, 0.5855], ["Ga", 0.5, 0.9999, 0.5825], ["Ga", 0.6674, 0.3363, 0.5868], ["Ga", 0.8373, 0.6671, 0.5858], ["Ga", 0.824, 0.1591, 0.5853], ["N", 0.1632, 0.6636, 0.5716], ["N", 0.3345, 0.0031, 0.5738], ["N", 0.164, 0.1642, 0.5735], ["N", 0.3296, 0.4981, 0.572], ["N", 0.4982, 0.8294, 0.5743], ["N", 0.5009, 0.3369, 0.5733], ["N", 0.6679, 0.6656, 0.5726], ["N", 0.8346, 0.9964, 0.5733], ["N", 0.6619, 0.1675, 0.5716], ["N", 0.831, 0.4989, 0.5719], ["N", 0.0003, 0.8331, 0.5707], ["N", 0.9913, 0.3256, 0.5725], ["Ga", 0.1656, 0.666, 0.5313], ["Ga", 0.3326, 0.001, 0.5318], ["Ga", 0.1657, 0.1657, 0.5325], ["Ga", 0.3329, 0.4993, 0.5316], ["Ga", 0.4999, 0.832, 0.5316], ["Ga", 0.5005, 0.334, 0.5324], ["Ga", 0.6674, 0.6662, 0.5318], ["Ga", 0.8349, 0.9997, 0.5322], ["Ga", 0.6671, 0.1683, 0.5311], ["Ga", 0.8332, 0.5002, 0.5317], ["Ga", 0.9995, 0.8335, 0.5313], ["Ga", 0.999, 0.3324, 0.5319], ["N", 0.0, 0.5, 0.5183], ["N", 0.1667, 0.8333, 0.5183], ["N", 0.0, 0.0, 0.5183], ["N", 0.1667, 0.3333, 0.5183], ["N", 0.3333, 0.6667, 0.5183], ["N", 0.3333, 0.1667, 0.5183], ["N", 0.5, 0.5, 0.5183], ["N", 0.6667, 0.8333, 0.5183], ["N", 0.5, 0.0, 0.5183], ["N", 0.6667, 0.3333, 0.5183], ["N", 0.8333, 0.6667, 0.5183], ["N", 0.8333, 0.1667, 0.5183], ["Ga", 0.0, 0.5, 0.4775], ["Ga", 0.1667, 0.8333, 0.4775], ["Ga", 0.0, 0.0, 0.4775], ["Ga", 0.1667, 0.3333, 0.4775], ["Ga", 0.3333, 0.6667, 0.4775], ["Ga", 0.3333, 0.1667, 0.4775], ["Ga", 0.5, 0.5, 0.4775], ["Ga", 0.6667, 0.8333, 0.4775], ["Ga", 0.5, 0.0, 0.4775], ["Ga", 0.6667, 0.3333, 0.4775], ["Ga", 0.8333, 0.6667, 0.4775], ["Ga", 0.8333, 0.1667, 0.4775], ["N", 0.1667, 0.6667, 0.4641], ["N", 0.3333, 1.0, 0.4641], ["N", 0.1667, 0.1667, 0.4641], ["N", 0.3333, 0.5, 0.4641], ["N", 0.5, 0.8333, 0.4641], ["N", 0.5, 0.3333, 0.4641], ["N", 0.6667, 0.6667, 0.4641], ["N", 0.8333, 1.0, 0.4641], ["N", 0.6667, 0.1667, 0.4641], ["N", 0.8333, 0.5, 0.4641], ["N", 0.0, 0.8333, 0.4641], ["N", 1.0, 0.3333, 0.4641], ["Ga", 0.1667, 0.6667, 0.4232], ["Ga", 0.3333, 1.0, 0.4232], ["Ga", 0.1667, 0.1667, 0.4232], ["Ga", 0.3333, 0.5, 0.4232], ["Ga", 0.5, 0.8333, 0.4232], ["Ga", 0.5, 0.3333, 0.4232], ["Ga", 0.6667, 0.6667, 0.4232], ["Ga", 0.8333, 1.0, 0.4232], ["Ga", 0.6667, 0.1667, 0.4232], ["Ga", 0.8333, 0.5, 0.4232], ["Ga", 0.0, 0.8333, 0.4232], ["Ga", 1.0, 0.3333, 0.4232], ["N", 0.0, 0.5, 0.4099], ["N", 0.1667, 0.8333, 0.4099], ["N", 0.0, 0.0, 0.4099], ["N", 0.1667, 0.3333, 0.4099], ["N", 0.3333, 0.6667, 0.4099], ["N", 0.3333, 0.1667, 0.4099], ["N", 0.5, 0.5, 0.4099], ["N", 0.6667, 0.8333, 0.4099], ["N", 0.5, 0.0, 0.4099], ["N", 0.6667, 0.3333, 0.4099], ["N", 0.8333, 0.6667, 0.4099], ["N", 0.8333, 0.1667, 0.4099], ["Ga", 0.0, 0.5, 0.369], ["Ga", 0.1667, 0.8333, 0.369], ["Ga", 0.0, 0.0, 0.369], ["Ga", 0.1667, 0.3333, 0.369], ["Ga", 0.3333, 0.6667, 0.369], ["Ga", 0.3333, 0.1667, 0.369], ["Ga", 0.5, 0.5, 0.369], ["Ga", 0.6667, 0.8333, 0.369], ["Ga", 0.5, 0.0, 0.369], ["Ga", 0.6667, 0.3333, 0.369], ["Ga", 0.8333, 0.6667, 0.369], ["Ga", 0.8333, 0.1667, 0.369], ["N", 0.1667, 0.6667, 0.3556], ["N", 0.3333, 1.0, 0.3556], ["N", 0.1667, 0.1667, 0.3556], ["N", 0.3333, 0.5, 0.3556], ["N", 0.5, 0.8333, 0.3556], ["N", 0.5, 0.3333, 0.3556], ["N", 0.6667, 0.6667, 0.3556], ["N", 0.8333, 1.0, 0.3556], ["N", 0.6667, 0.1667, 0.3556], ["N", 0.8333, 0.5, 0.3556], ["N", 0.0, 0.8333, 0.3556], ["N", 1.0, 0.3333, 0.3556], ["H", 0.3333, 1.0, 0.3343], ["H", 0.1667, 0.1667, 0.3343], ["H", 0.3333, 0.5, 0.3343], ["H", 0.5, 0.8333, 0.3343], ["H", 0.6667, 0.6667, 0.3343], ["H", 0.6667, 0.1667, 0.3343], ["H", 0.8333, 0.5, 0.3343], ["H", 0.0, 0.8333, 0.3343], ["H", 1.0, 0.3333, 0.3343], ["Ga", 0.0056, 0.5089, 0.9992], ["Ga", 0.1694, 0.8384, 0.9998], ["Ga", 0.9956, 0.0035, 0.997], ["Ga", 0.1681, 0.338, 0.9996], ["Ga", 0.3351, 0.6676, 0.9984], ["Ga", 0.3341, 0.1684, 0.0067], ["Ga", 0.4967, 0.5003, 0.0011], ["Ga", 0.6714, 0.8273, 0.0015], ["Ga", 0.5044, 0.0012, 0.9987], ["Ga", 0.6716, 0.3495, 0.9987], ["Ga", 0.8383, 0.6729, 0.9957], ["Ga", 0.8326, 0.1681, 0.0038], ["N", 0.1707, 0.671, 0.0135], ["N", 0.3384, 0.0026, 0.0133], ["N", 0.1667, 0.1698, 0.0127], ["N", 0.3321, 0.502, 0.0143], ["N", 0.5039, 0.8332, 0.0121], ["N", 0.5005, 0.3335, 0.0144], ["N", 0.6686, 0.659, 0.0145], ["N", 0.8326, 0.0033, 0.0141], ["N", 0.668, 0.1757, 0.0116], ["N", 0.842, 0.5081, 0.013], ["N", 0.0022, 0.8429, 0.0122], ["N", 0.9976, 0.3367, 0.013], ["Ga", 0.1672, 0.6667, 0.0539], ["Ga", 0.3335, 0.9983, 0.0547], ["Ga", 0.1646, 0.1667, 0.0543], ["Ga", 0.3335, 0.5008, 0.0542], ["Ga", 0.5001, 0.8322, 0.0535], ["Ga", 0.5018, 0.335, 0.0551], ["Ga", 0.6679, 0.665, 0.0543], ["Ga", 0.8337, 0.9998, 0.0547], ["Ga", 0.6662, 0.1685, 0.0538], ["Ga", 0.8354, 0.5024, 0.0534], ["Ga", 0.9992, 0.8341, 0.053], ["Ga", 0.0003, 0.3352, 0.0543], ["N", 0.0, 0.5, 0.0676], ["N", 0.1667, 0.8333, 0.0676], ["N", 0.0, 0.0, 0.0676], ["N", 0.1667, 0.3333, 0.0676], ["N", 0.3333, 0.6667, 0.0676], ["N", 0.3333, 0.1667, 0.0676], ["N", 0.5, 0.5, 0.0676], ["N", 0.6667, 0.8333, 0.0676], ["N", 0.5, 0.0, 0.0676], ["N", 0.6667, 0.3333, 0.0676], ["N", 0.8333, 0.6667, 0.0676], ["N", 0.8333, 0.1667, 0.0676], ["Ga", 0.0, 0.5, 0.1085], ["Ga", 0.1667, 0.8333, 0.1085], ["Ga", 0.0, 0.0, 0.1085], ["Ga", 0.1667, 0.3333, 0.1085], ["Ga", 0.3333, 0.6667, 0.1085], ["Ga", 0.3333, 0.1667, 0.1085], ["Ga", 0.5, 0.5, 0.1085], ["Ga", 0.6667, 0.8333, 0.1085], ["Ga", 0.5, 0.0, 0.1085], ["Ga", 0.6667, 0.3333, 0.1085], ["Ga", 0.8333, 0.6667, 0.1085], ["Ga", 0.8333, 0.1667, 0.1085], ["N", 0.1667, 0.6667, 0.1218], ["N", 0.3333, 1.0, 0.1218], ["N", 0.1667, 0.1667, 0.1218], ["N", 0.3333, 0.5, 0.1218], ["N", 0.5, 0.8333, 0.1218], ["N", 0.5, 0.3333, 0.1218], ["N", 0.6667, 0.6667, 0.1218], ["N", 0.8333, 1.0, 0.1218], ["N", 0.6667, 0.1667, 0.1218], ["N", 0.8333, 0.5, 0.1218], ["N", 0.0, 0.8333, 0.1218], ["N", 1.0, 0.3333, 0.1218], ["Ga", 0.1667, 0.6667, 0.1627], ["Ga", 0.3333, 1.0, 0.1627], ["Ga", 0.1667, 0.1667, 0.1627], ["Ga", 0.3333, 0.5, 0.1627], ["Ga", 0.5, 0.8333, 0.1627], ["Ga", 0.5, 0.3333, 0.1627], ["Ga", 0.6667, 0.6667, 0.1627], ["Ga", 0.8333, 1.0, 0.1627], ["Ga", 0.6667, 0.1667, 0.1627], ["Ga", 0.8333, 0.5, 0.1627], ["Ga", 0.0, 0.8333, 0.1627], ["Ga", 1.0, 0.3333, 0.1627], ["N", 0.0, 0.5, 0.1761], ["N", 0.1667, 0.8333, 0.1761], ["N", 0.0, 0.0, 0.1761], ["N", 0.1667, 0.3333, 0.1761], ["N", 0.3333, 0.6667, 0.1761], ["N", 0.3333, 0.1667, 0.1761], ["N", 0.5, 0.5, 0.1761], ["N", 0.6667, 0.8333, 0.1761], ["N", 0.5, 0.0, 0.1761], ["N", 0.6667, 0.3333, 0.1761], ["N", 0.8333, 0.6667, 0.1761], ["N", 0.8333, 0.1667, 0.1761], ["Ga", 0.0, 0.5, 0.217], ["Ga", 0.1667, 0.8333, 0.217], ["Ga", 0.0, 0.0, 0.217], ["Ga", 0.1667, 0.3333, 0.217], ["Ga", 0.3333, 0.6667, 0.217], ["Ga", 0.3333, 0.1667, 0.217], ["Ga", 0.5, 0.5, 0.217], ["Ga", 0.6667, 0.8333, 0.217], ["Ga", 0.5, 0.0, 0.217], ["Ga", 0.6667, 0.3333, 0.217], ["Ga", 0.8333, 0.6667, 0.217], ["Ga", 0.8333, 0.1667, 0.217], ["N", 0.1667, 0.6667, 0.2303], ["N", 0.3333, 1.0, 0.2303], ["N", 0.1667, 0.1667, 0.2303], ["N", 0.3333, 0.5, 0.2303], ["N", 0.5, 0.8333, 0.2303], ["N", 0.5, 0.3333, 0.2303], ["N", 0.6667, 0.6667, 0.2303], ["N", 0.8333, 1.0, 0.2303], ["N", 0.6667, 0.1667, 0.2303], ["N", 0.8333, 0.5, 0.2303], ["N", 0.0, 0.8333, 0.2303], ["N", 1.0, 0.3333, 0.2303], ["H", 0.3333, 1.0, 0.2516], ["H", 0.1667, 0.1667, 0.2516], ["H", 0.3333, 0.5, 0.2516], ["H", 0.5, 0.8333, 0.2516], ["H", 0.6667, 0.6667, 0.2516], ["H", 0.6667, 0.1667, 0.2516], ["H", 0.8333, 0.5, 0.2516], ["H", 0.0, 0.8333, 0.2516], ["H", 1.0, 0.3333, 0.2516], ["O", 0.3107, 0.34, 0.8253], ["O", 0.548, 0.277, 0.8196], ["O", 0.0695, 0.7259, 0.9139], ["Si", 0.159, 0.2442, 0.7352], ["Si", 0.1797, 0.5098, 0.9482], ["Si", 0.5836, 0.2933, 0.8525], ["Si", 0.9094, 0.5025, 0.8436], ["O", 0.5174, 0.9895, 0.9053], ["O", 0.7997, 0.9234, 0.7415], ["O", 0.8755, 0.7456, 0.7294], ["Si", 0.1278, 0.7775, 0.6895], ["Ge", 0.1326, 0.2561, 0.8374], ["O", 0.9409, 0.3778, 0.8383], ["Ge", 0.8706, 0.2425, 0.8127], ["O", 0.5093, 0.1898, 0.6594], ["O", 0.6567, 0.8239, 0.6279], ["O", 0.7306, 0.1002, 0.8311], ["Si", 0.7936, 0.1421, 0.6877], ["Ge", 0.357, 0.6877, 0.818], ["O", 0.593, 0.5129, 0.7182], ["O", 0.0168, 0.2167, 0.7497], ["O", 0.391, 0.5988, 0.8454], ["O", 0.7644, 0.2504, 0.6709], ["O", 0.0352, 0.2523, 0.8083], ["O", 0.5276, 0.351, 0.9224], ["Si", 0.5932, 0.4909, 0.6838], ["O", 0.753, 0.8105, 0.9697], ["O", 0.0075, 0.0749, 0.9623], ["O", 0.5831, 0.8087, 0.9314], ["O", 0.7595, 0.7001, 0.7747], ["O", 0.1526, 0.8309, 0.6221], ["O", 0.4512, 0.8664, 0.8207], ["Si", 0.6735, 0.3088, 0.6561], ["O", 0.9842, 0.3995, 0.7166], ["Ge", 0.621, 0.9765, 0.8058], ["Si", 0.0723, 0.363, 0.6946], ["O", 0.0123, 0.1877, 0.9131], ["O", 0.6507, 0.8301, 0.8011], ["O", 0.275, 0.8718, 0.877], ["O", 0.011, 0.9426, 0.7712], ["O", 0.3845, 0.1662, 0.7228], ["O", 0.6456, 0.6425, 0.6696], ["Si", 0.104, 0.7681, 0.8812], ["Si", 0.7148, 0.7825, 0.9367], ["O", 0.7525, 0.1227, 0.7206], ["Si", 0.8708, 0.8424, 0.7547], ["O", 0.1882, 0.8334, 0.9623], ["O", 0.4409, 0.3782, 0.6716], ["O", 0.1713, 0.4709, 0.9154], ["Si", 0.5927, 0.4739, 0.9452], ["Si", 0.0544, 0.7062, 0.9474], ["Ge", 0.5958, 0.9724, 0.9353], ["O", 0.2873, 0.0676, 0.774], ["O", 0.0015, 0.482, 0.6231], ["O", 0.0221, 0.7925, 0.6683], ["O", 0.3447, 0.2235, 0.6238], ["O", 0.7802, 0.0848, 0.9441], ["O", 0.5399, 0.2994, 0.7651], ["O", 0.4529, 0.7026, 0.6634], ["O", 0.1331, 0.4744, 0.6693], ["Si", 0.5602, 0.6696, 0.6459], ["Si", 0.1446, 0.9399, 0.7858], ["O", 0.6866, 0.434, 0.9651], ["O", 0.9147, 0.688, 0.9608], ["Si", 0.7111, 0.729, 0.8083], ["O", 0.7001, 0.347, 0.6238], ["O", 0.4775, 0.9108, 0.6355], ["O", 0.5107, 0.0075, 0.9614], ["Si", 0.4154, 0.0213, 0.8865], ["O", 0.3498, 0.1101, 0.9008], ["Si", 0.0085, 0.9214, 0.8412], ["Si", 0.384, 0.2258, 0.6557], ["Si", 0.0095, 0.8189, 0.635], ["Si", 0.3786, 0.2076, 0.7553], ["O", 0.2718, 0.643, 0.6257], ["O", 0.4966, 0.5548, 0.6222], ["O", 0.1375, 0.3664, 0.964], ["O", 0.5262, 0.132, 0.8633], ["O", 0.2548, 0.7728, 0.6724], ["O", 0.472, 0.4764, 0.9638], ["Si", 0.0688, 0.6376, 0.7927], ["Si", 0.1478, 0.3258, 0.9007], ["O", 0.7949, 0.3203, 0.7902], ["O", 0.7469, 0.4228, 0.8552], ["O", 0.2518, 0.1103, 0.6732], ["O", 0.2848, 0.3106, 0.9049], ["O", 0.1997, 0.3627, 0.711], ["O", 0.9612, 0.2048, 0.6842], ["Si", 0.4209, 0.5073, 0.8218], ["O", 0.1837, 0.6382, 0.8129], ["O", 0.3171, 0.6425, 0.9606], ["O", 0.0275, 0.8515, 0.8691], ["O", 0.3844, 0.5761, 0.7944], ["O", 0.0259, 0.6182, 0.8647], ["O", 0.293, 0.2929, 0.7554], ["O", 0.1239, 0.7895, 0.7782], ["O", 0.164, 0.3635, 0.6229], ["Si", 0.6483, 0.9641, 0.6399], ["O", 0.0517, 0.6491, 0.7109], ["O", 0.5943, 0.5738, 0.8193], ["O", 0.4848, 0.3399, 0.8692], ["O", 0.2005, 0.9113, 0.7097], ["O", 0.704, 0.4425, 0.6758], ["O", 0.8534, 0.8138, 0.8267], ["O", 0.1302, 0.9456, 0.8189], ["Ge", 0.7429, 0.5779, 0.7378], ["O", 0.0033, 0.9587, 0.6254], ["Si", 0.9172, 0.0657, 0.9351], ["Si", 0.4082, 0.2776, 0.8993], ["Ge", 0.8391, 0.0952, 0.7485], ["O", 0.8139, 0.4725, 0.7387], ["O", 0.793, 0.087, 0.7829], ["Si", 0.9811, 0.5233, 0.7333], ["O", 0.6761, 0.6249, 0.9286], ["O", 0.0505, 0.5503, 0.9569], ["O", 0.7359, 0.0889, 0.6193], ["O", 0.8493, 0.9101, 0.9206], ["O", 0.0426, 0.0785, 0.848], ["O", 0.9329, 0.5878, 0.8131], ["O", 0.7006, 0.9915, 0.6717], ["O", 0.1301, 0.3411, 0.8676], ["Ge", 0.6122, 0.2351, 0.7903], ["Si", 0.2402, 0.0705, 0.7057], ["O", 0.0466, 0.5458, 0.7642], ["Si", 0.1323, 0.4778, 0.6357], ["Si", 0.3574, 0.7631, 0.6506], ["O", 0.5463, 0.0574, 0.784], ["O", 0.8671, 0.6853, 0.623], ["O", 0.1228, 0.0969, 0.7202]]}, "structure_after_r2scan": {"lattice_angstrom": [[9.567, 5.524, 0.0], [-9.567, 5.524, 0.0], [0.0, 0.0, 47.884]], "sites_fractional": [["Ga", 0.994, 0.4959, 0.5858], ["Ga", 0.1646, 0.8309, 0.5849], ["Ga", 0.0028, 0.9935, 0.5885], ["Ga", 0.1628, 0.3299, 0.586], ["Ga", 0.3258, 0.66, 0.5852], ["Ga", 0.335, 0.173, 0.5879], ["Ga", 0.4986, 0.502, 0.5866], ["Ga", 0.6707, 0.8297, 0.5859], ["Ga", 0.501, 0.0001, 0.5828], ["Ga", 0.6685, 0.3361, 0.5868], ["Ga", 0.8382, 0.6669, 0.5861], ["Ga", 0.8253, 0.1592, 0.5856], ["N", 0.1645, 0.6637, 0.5719], ["N", 0.3353, 0.0034, 0.5739], ["N", 0.165, 0.1642, 0.5737], ["N", 0.3308, 0.4983, 0.5722], ["N", 0.4992, 0.8295, 0.5744], ["N", 0.5024, 0.3376, 0.5733], ["N", 0.6689, 0.6659, 0.5728], ["N", 0.8355, 0.9962, 0.5735], ["N", 0.6632, 0.1673, 0.5717], ["N", 0.8326, 0.4993, 0.5721], ["N", 0.0013, 0.8331, 0.5709], ["N", 0.9923, 0.3258, 0.5727], ["Ga", 0.1657, 0.666, 0.5315], ["Ga", 0.3327, 0.0011, 0.532], ["Ga", 0.1658, 0.1657, 0.5327], ["Ga", 0.333, 0.4993, 0.5317], ["Ga", 0.5, 0.832, 0.5317], ["Ga", 0.5008, 0.3342, 0.5324], ["Ga", 0.6675, 0.6662, 0.532], ["Ga", 0.835, 0.9997, 0.5323], ["Ga", 0.6672, 0.1683, 0.5312], ["Ga", 0.8335, 0.5004, 0.5318], ["Ga", 0.9995, 0.8335, 0.5314], ["Ga", 0.999, 0.3324, 0.532], ["N", 0.0, 0.5, 0.5183], ["N", 0.1667, 0.8333, 0.5183], ["N", 0.0, 0.0, 0.5183], ["N", 0.1667, 0.3333, 0.5183], ["N", 0.3333, 0.6667, 0.5183], ["N", 0.3333, 0.1667, 0.5183], ["N", 0.5, 0.5, 0.5183], ["N", 0.6667, 0.8333, 0.5183], ["N", 0.5, 0.0, 0.5183], ["N", 0.6667, 0.3333, 0.5183], ["N", 0.8333, 0.6667, 0.5183], ["N", 0.8333, 0.1667, 0.5183], ["Ga", 0.0, 0.5, 0.4775], ["Ga", 0.1667, 0.8333, 0.4775], ["Ga", 0.0, 0.0, 0.4775], ["Ga", 0.1667, 0.3333, 0.4775], ["Ga", 0.3333, 0.6667, 0.4775], ["Ga", 0.3333, 0.1667, 0.4775], ["Ga", 0.5, 0.5, 0.4775], ["Ga", 0.6667, 0.8333, 0.4775], ["Ga", 0.5, 0.0, 0.4775], ["Ga", 0.6667, 0.3333, 0.4775], ["Ga", 0.8333, 0.6667, 0.4775], ["Ga", 0.8333, 0.1667, 0.4775], ["N", 0.1667, 0.6667, 0.4641], ["N", 0.3333, 1.0, 0.4641], ["N", 0.1667, 0.1667, 0.4641], ["N", 0.3333, 0.5, 0.4641], ["N", 0.5, 0.8333, 0.4641], ["N", 0.5, 0.3333, 0.4641], ["N", 0.6667, 0.6667, 0.4641], ["N", 0.8333, 1.0, 0.4641], ["N", 0.6667, 0.1667, 0.4641], ["N", 0.8333, 0.5, 0.4641], ["N", 0.0, 0.8333, 0.4641], ["N", 1.0, 0.3333, 0.4641], ["Ga", 0.1667, 0.6667, 0.4232], ["Ga", 0.3333, 1.0, 0.4232], ["Ga", 0.1667, 0.1667, 0.4232], ["Ga", 0.3333, 0.5, 0.4232], ["Ga", 0.5, 0.8333, 0.4232], ["Ga", 0.5, 0.3333, 0.4232], ["Ga", 0.6667, 0.6667, 0.4232], ["Ga", 0.8333, 1.0, 0.4232], ["Ga", 0.6667, 0.1667, 0.4232], ["Ga", 0.8333, 0.5, 0.4232], ["Ga", 0.0, 0.8333, 0.4232], ["Ga", 1.0, 0.3333, 0.4232], ["N", 0.0, 0.5, 0.4099], ["N", 0.1667, 0.8333, 0.4099], ["N", 0.0, 0.0, 0.4099], ["N", 0.1667, 0.3333, 0.4099], ["N", 0.3333, 0.6667, 0.4099], ["N", 0.3333, 0.1667, 0.4099], ["N", 0.5, 0.5, 0.4099], ["N", 0.6667, 0.8333, 0.4099], ["N", 0.5, 0.0, 0.4099], ["N", 0.6667, 0.3333, 0.4099], ["N", 0.8333, 0.6667, 0.4099], ["N", 0.8333, 0.1667, 0.4099], ["Ga", 0.0, 0.5, 0.369], ["Ga", 0.1667, 0.8333, 0.369], ["Ga", 0.0, 0.0, 0.369], ["Ga", 0.1667, 0.3333, 0.369], ["Ga", 0.3333, 0.6667, 0.369], ["Ga", 0.3333, 0.1667, 0.369], ["Ga", 0.5, 0.5, 0.369], ["Ga", 0.6667, 0.8333, 0.369], ["Ga", 0.5, 0.0, 0.369], ["Ga", 0.6667, 0.3333, 0.369], ["Ga", 0.8333, 0.6667, 0.369], ["Ga", 0.8333, 0.1667, 0.369], ["N", 0.1667, 0.6667, 0.3556], ["N", 0.3333, 1.0, 0.3556], ["N", 0.1667, 0.1667, 0.3556], ["N", 0.3333, 0.5, 0.3556], ["N", 0.5, 0.8333, 0.3556], ["N", 0.5, 0.3333, 0.3556], ["N", 0.6667, 0.6667, 0.3556], ["N", 0.8333, 1.0, 0.3556], ["N", 0.6667, 0.1667, 0.3556], ["N", 0.8333, 0.5, 0.3556], ["N", 0.0, 0.8333, 0.3556], ["N", 1.0, 0.3333, 0.3556], ["H", 0.3333, 1.0, 0.3343], ["H", 0.1667, 0.1667, 0.3343], ["H", 0.3333, 0.5, 0.3343], ["H", 0.5, 0.8333, 0.3343], ["H", 0.6667, 0.6667, 0.3343], ["H", 0.6667, 0.1667, 0.3343], ["H", 0.8333, 0.5, 0.3343], ["H", 0.0, 0.8333, 0.3343], ["H", 1.0, 0.3333, 0.3343], ["Ga", 0.0047, 0.5074, 0.999], ["Ga", 0.1682, 0.8368, 0.9996], ["Ga", 0.995, 0.0034, 0.9971], ["Ga", 0.1675, 0.3376, 0.9996], ["Ga", 0.3338, 0.6662, 0.9981], ["Ga", 0.3339, 0.1678, 0.0063], ["Ga", 0.4966, 0.4992, 0.0008], ["Ga", 0.67, 0.826, 0.0013], ["Ga", 0.5038, 0.9994, 0.9986], ["Ga", 0.6709, 0.3479, 0.9987], ["Ga", 0.838, 0.672, 0.9962], ["Ga", 0.8327, 0.1672, 0.0036], ["N", 0.1699, 0.6698, 0.0134], ["N", 0.3378, 0.0015, 0.013], ["N", 0.1662, 0.1692, 0.0126], ["N", 0.3323, 0.5014, 0.0141], ["N", 0.5028, 0.8315, 0.0122], ["N", 0.5003, 0.3328, 0.0144], ["N", 0.6683, 0.6583, 0.0145], ["N", 0.8315, 0.0018, 0.0141], ["N", 0.6675, 0.1741, 0.0115], ["N", 0.8412, 0.5067, 0.0131], ["N", 0.002, 0.8425, 0.0122], ["N", 0.9973, 0.3361, 0.0132], ["Ga", 0.1671, 0.6665, 0.0538], ["Ga", 0.3335, 0.9983, 0.0544], ["Ga", 0.1646, 0.1668, 0.0542], ["Ga", 0.3335, 0.5009, 0.0541], ["Ga", 0.4998, 0.8319, 0.0534], ["Ga", 0.5016, 0.335, 0.0549], ["Ga", 0.6678, 0.6648, 0.0542], ["Ga", 0.8334, 0.9995, 0.0546], ["Ga", 0.6661, 0.1683, 0.0536], ["Ga", 0.8354, 0.5021, 0.0534], ["Ga", 0.9992, 0.8341, 0.0529], ["Ga", 0.0001, 0.3351, 0.0543], ["N", 0.0, 0.5, 0.0676], ["N", 0.1667, 0.8333, 0.0676], ["N", 0.0, 0.0, 0.0676], ["N", 0.1667, 0.3333, 0.0676], ["N", 0.3333, 0.6667, 0.0676], ["N", 0.3333, 0.1667, 0.0676], ["N", 0.5, 0.5, 0.0676], ["N", 0.6667, 0.8333, 0.0676], ["N", 0.5, 0.0, 0.0676], ["N", 0.6667, 0.3333, 0.0676], ["N", 0.8333, 0.6667, 0.0676], ["N", 0.8333, 0.1667, 0.0676], ["Ga", 0.0, 0.5, 0.1085], ["Ga", 0.1667, 0.8333, 0.1085], ["Ga", 0.0, 0.0, 0.1085], ["Ga", 0.1667, 0.3333, 0.1085], ["Ga", 0.3333, 0.6667, 0.1085], ["Ga", 0.3333, 0.1667, 0.1085], ["Ga", 0.5, 0.5, 0.1085], ["Ga", 0.6667, 0.8333, 0.1085], ["Ga", 0.5, 0.0, 0.1085], ["Ga", 0.6667, 0.3333, 0.1085], ["Ga", 0.8333, 0.6667, 0.1085], ["Ga", 0.8333, 0.1667, 0.1085], ["N", 0.1667, 0.6667, 0.1218], ["N", 0.3333, 1.0, 0.1218], ["N", 0.1667, 0.1667, 0.1218], ["N", 0.3333, 0.5, 0.1218], ["N", 0.5, 0.8333, 0.1218], ["N", 0.5, 0.3333, 0.1218], ["N", 0.6667, 0.6667, 0.1218], ["N", 0.8333, 1.0, 0.1218], ["N", 0.6667, 0.1667, 0.1218], ["N", 0.8333, 0.5, 0.1218], ["N", 0.0, 0.8333, 0.1218], ["N", 1.0, 0.3333, 0.1218], ["Ga", 0.1667, 0.6667, 0.1627], ["Ga", 0.3333, 1.0, 0.1627], ["Ga", 0.1667, 0.1667, 0.1627], ["Ga", 0.3333, 0.5, 0.1627], ["Ga", 0.5, 0.8333, 0.1627], ["Ga", 0.5, 0.3333, 0.1627], ["Ga", 0.6667, 0.6667, 0.1627], ["Ga", 0.8333, 1.0, 0.1627], ["Ga", 0.6667, 0.1667, 0.1627], ["Ga", 0.8333, 0.5, 0.1627], ["Ga", 0.0, 0.8333, 0.1627], ["Ga", 1.0, 0.3333, 0.1627], ["N", 0.0, 0.5, 0.1761], ["N", 0.1667, 0.8333, 0.1761], ["N", 0.0, 0.0, 0.1761], ["N", 0.1667, 0.3333, 0.1761], ["N", 0.3333, 0.6667, 0.1761], ["N", 0.3333, 0.1667, 0.1761], ["N", 0.5, 0.5, 0.1761], ["N", 0.6667, 0.8333, 0.1761], ["N", 0.5, 0.0, 0.1761], ["N", 0.6667, 0.3333, 0.1761], ["N", 0.8333, 0.6667, 0.1761], ["N", 0.8333, 0.1667, 0.1761], ["Ga", 0.0, 0.5, 0.217], ["Ga", 0.1667, 0.8333, 0.217], ["Ga", 0.0, 0.0, 0.217], ["Ga", 0.1667, 0.3333, 0.217], ["Ga", 0.3333, 0.6667, 0.217], ["Ga", 0.3333, 0.1667, 0.217], ["Ga", 0.5, 0.5, 0.217], ["Ga", 0.6667, 0.8333, 0.217], ["Ga", 0.5, 0.0, 0.217], ["Ga", 0.6667, 0.3333, 0.217], ["Ga", 0.8333, 0.6667, 0.217], ["Ga", 0.8333, 0.1667, 0.217], ["N", 0.1667, 0.6667, 0.2303], ["N", 0.3333, 1.0, 0.2303], ["N", 0.1667, 0.1667, 0.2303], ["N", 0.3333, 0.5, 0.2303], ["N", 0.5, 0.8333, 0.2303], ["N", 0.5, 0.3333, 0.2303], ["N", 0.6667, 0.6667, 0.2303], ["N", 0.8333, 1.0, 0.2303], ["N", 0.6667, 0.1667, 0.2303], ["N", 0.8333, 0.5, 0.2303], ["N", 0.0, 0.8333, 0.2303], ["N", 1.0, 0.3333, 0.2303], ["H", 0.3333, 1.0, 0.2516], ["H", 0.1667, 0.1667, 0.2516], ["H", 0.3333, 0.5, 0.2516], ["H", 0.5, 0.8333, 0.2516], ["H", 0.6667, 0.6667, 0.2516], ["H", 0.6667, 0.1667, 0.2516], ["H", 0.8333, 0.5, 0.2516], ["H", 0.0, 0.8333, 0.2516], ["H", 1.0, 0.3333, 0.2516], ["O", 0.3115, 0.3379, 0.8239], ["O", 0.5394, 0.2673, 0.8192], ["O", 0.064, 0.7251, 0.9138], ["Si", 0.1622, 0.2445, 0.7353], ["Si", 0.1771, 0.5071, 0.9479], ["Si", 0.5769, 0.287, 0.852], ["Si", 0.9036, 0.4975, 0.8435], ["O", 0.5099, 0.982, 0.9049], ["O", 0.8049, 0.9274, 0.7405], ["O", 0.882, 0.7494, 0.7277], ["Si", 0.1307, 0.7771, 0.6899], ["Ge", 0.1349, 0.255, 0.8364], ["O", 0.9372, 0.3735, 0.8395], ["Ge", 0.87, 0.2407, 0.8134], ["O", 0.5142, 0.1923, 0.6601], ["O", 0.6599, 0.8252, 0.6283], ["O", 0.7333, 0.0948, 0.8314], ["Si", 0.7977, 0.1446, 0.6878], ["Ge", 0.3577, 0.6867, 0.8184], ["O", 0.6008, 0.5152, 0.7184], ["O", 0.0204, 0.2169, 0.7499], ["O", 0.3921, 0.5937, 0.8449], ["O", 0.7697, 0.2532, 0.6708], ["O", 0.0372, 0.2578, 0.8082], ["O", 0.5259, 0.3464, 0.9219], ["Si", 0.5992, 0.4933, 0.6842], ["O", 0.7437, 0.8058, 0.969], ["O", 0.9997, 0.0712, 0.9624], ["O", 0.579, 0.802, 0.9295], ["O", 0.7625, 0.6987, 0.7725], ["O", 0.1535, 0.8293, 0.6223], ["O", 0.4601, 0.8638, 0.8227], ["Si", 0.6781, 0.3111, 0.6562], ["O", 0.9875, 0.4001, 0.7168], ["Ge", 0.6247, 0.973, 0.8058], ["Si", 0.076, 0.3638, 0.6949], ["O", 0.0097, 0.1836, 0.9127], ["O", 0.6545, 0.8283, 0.7993], ["O", 0.2687, 0.8665, 0.8766], ["O", 0.0137, 0.9422, 0.7707], ["O", 0.3872, 0.1669, 0.7222], ["O", 0.6498, 0.6445, 0.6699], ["Si", 0.0976, 0.7652, 0.8808], ["Si", 0.7106, 0.7773, 0.9359], ["O", 0.7564, 0.1269, 0.7207], ["Si", 0.8777, 0.8464, 0.7527], ["O", 0.184, 0.8314, 0.9621], ["O", 0.4464, 0.3803, 0.6721], ["O", 0.168, 0.4658, 0.9151], ["Si", 0.5916, 0.4688, 0.9447], ["Si", 0.0505, 0.7041, 0.9471], ["Ge", 0.5914, 0.9651, 0.9343], ["O", 0.289, 0.0617, 0.7731], ["O", 0.0048, 0.4844, 0.6235], ["O", 0.0235, 0.7892, 0.6687], ["O", 0.3526, 0.2284, 0.6238], ["O", 0.775, 0.0794, 0.9425], ["O", 0.5407, 0.2935, 0.765], ["O", 0.4565, 0.7038, 0.6639], ["O", 0.1368, 0.4752, 0.6695], ["Si", 0.5635, 0.6707, 0.6463], ["Si", 0.1455, 0.9353, 0.785], ["O", 0.6837, 0.4267, 0.9647], ["O", 0.9112, 0.6841, 0.9612], ["Si", 0.7126, 0.7259, 0.8067], ["O", 0.7025, 0.3469, 0.6237], ["O", 0.4804, 0.9112, 0.636], ["O", 0.5086, 0.9968, 0.9613], ["Si", 0.4095, 0.0155, 0.886], ["O", 0.3458, 0.105, 0.9009], ["Si", 0.0087, 0.9185, 0.8398], ["Si", 0.3895, 0.2289, 0.6559], ["Si", 0.0109, 0.8177, 0.6354], ["Si", 0.3802, 0.204, 0.7549], ["O", 0.2754, 0.6435, 0.6261], ["O", 0.4983, 0.5565, 0.6226], ["O", 0.1339, 0.3647, 0.9642], ["O", 0.5219, 0.1271, 0.8633], ["O", 0.2578, 0.7725, 0.6728], ["O", 0.4717, 0.4719, 0.9637], ["Si", 0.0697, 0.6338, 0.7929], ["Si", 0.1463, 0.3213, 0.9005], ["O", 0.7916, 0.3175, 0.7916], ["O", 0.7398, 0.4175, 0.8545], ["O", 0.2552, 0.1123, 0.6727], ["O", 0.2823, 0.3058, 0.9059], ["O", 0.2035, 0.3639, 0.7113], ["O", 0.9651, 0.2057, 0.6843], ["Si", 0.4207, 0.5056, 0.8204], ["O", 0.1854, 0.6427, 0.8142], ["O", 0.315, 0.639, 0.9604], ["O", 0.0244, 0.8511, 0.8685], ["O", 0.3827, 0.5775, 0.7938], ["O", 0.0163, 0.6143, 0.865], ["O", 0.2948, 0.2893, 0.7557], ["O", 0.1207, 0.7831, 0.7774], ["O", 0.1649, 0.3636, 0.6231], ["Si", 0.6514, 0.9653, 0.6403], ["O", 0.0603, 0.6514, 0.712], ["O", 0.594, 0.5708, 0.8173], ["O", 0.4779, 0.3333, 0.8689], ["O", 0.2038, 0.9133, 0.7093], ["O", 0.7099, 0.4457, 0.6755], ["O", 0.8543, 0.8093, 0.8253], ["O", 0.1317, 0.9398, 0.8182], ["Ge", 0.7501, 0.5837, 0.7385], ["O", 0.0058, 0.9583, 0.6259], ["Si", 0.913, 0.0611, 0.9345], ["Si", 0.4045, 0.2726, 0.8991], ["Ge", 0.8425, 0.0976, 0.7484], ["O", 0.8221, 0.4789, 0.7397], ["O", 0.7949, 0.0884, 0.7827], ["Si", 0.9867, 0.524, 0.734], ["O", 0.6752, 0.6201, 0.9284], ["O", 0.0493, 0.5494, 0.9566], ["O", 0.7389, 0.09, 0.6197], ["O", 0.8475, 0.9049, 0.9204], ["O", 0.0428, 0.0762, 0.846], ["O", 0.9322, 0.583, 0.8129], ["O", 0.7039, 0.9937, 0.672], ["O", 0.1333, 0.3361, 0.8673], ["Ge", 0.6092, 0.2278, 0.7905], ["Si", 0.2429, 0.072, 0.7052], ["O", 0.052, 0.5403, 0.7649], ["Si", 0.1354, 0.4791, 0.636], ["Si", 0.3606, 0.7634, 0.6511], ["O", 0.5449, 0.05, 0.7845], ["O", 0.8678, 0.6851, 0.6234], ["O", 0.1258, 0.0981, 0.7198]]}, "definitions": "The barrier for holes is the channel's valence edge less the insulator's, and that for electrons is the insulator's conduction edge less the channel's. By our own rule, the glass's valence edge passes over one filled level for every 20 anions, which in oxides usually puts it 0.2 to 0.7 eV under the highest, and with nitrogen can put it further. Its conduction edge passes over up to as many empty levels that are spread over fewer than ten atoms.", "run_times": ["r²SCAN and HSE06 on the channel's crystal (4 atoms): 11 s on 16 vCPUs (Intel Xeon).", "melt, quench and vibrations of the glass with PET-MAD, 6 runs (120 atoms): 2,476 to 2,564 s each on 4 vCPUs (AMD EPYC).", "r²SCAN relaxation of the glass in the DFT code, 5 runs (120 atoms): 98 to 581 s each on 16 vCPUs (AMD EPYC, Intel Xeon).", "levels of the glass in the DFT code, once with HSE06 and twice with dielectric-dependent PBE0, 5 runs (120 atoms): 268 to 457 s each on 16 vCPUs (AMD EPYC, Intel Xeon).", "r²SCAN relaxation of the glass in the DFT code, with no result: 325 s on 16 vCPUs (AMD EPYC).", "melt and quench of the insulator on the channel with PET-MAD, 10 runs (297 atoms): 1,249 to 1,980 s each on 16 vCPUs (AMD EPYC).", "r²SCAN relaxation of the stack in the DFT code, 10 runs (387 atoms): 276 to 650 s each on 16 vCPUs (AMD EPYC, Intel Xeon)."]}